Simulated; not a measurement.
{"formula": "Rh2CrSi", "space_group": "Cmcm", "property": "relaxed structure and formation energy", "method": {"name": "r²SCAN", "program": "dft", "known_error": "On magnetic metals in our tests, it missed measured formation enthalpies by 0.08 eV per atom and volumes by 2% on average. Its competing phases and elements may have used any of our builds. Put on one zero, their energies agreed within 0.13 meV per atom in nine of ten, but about one magnetic run in fifty ended in another state."}, "notes": ["A learned potential took the relaxation's first steps, and DFT finished it. No distortion of lower symmetry was looked for, except any that an order of spins or orbitals brings, so the crystal may be unstable against one.", "The hull is built from a list of measured and predicted phases of these elements, in the same method. Most of those were relaxed by a learned potential and then loosely by DFT, which in a few left the potential's cell as it was.", "In our tests the cohesive energies of 22 transition metals missed by 0.4 eV per atom on average, and a compound carries its elements' errors in proportion.", "The states at the Fermi level are averaged over about 0.1 eV.", "r²SCAN puts the magnetic metals Cr, Fe and Co too low in energy beside many of their compounds, so one that has been made can seem unstable, most of all where that element is among its competing phases. In our tests, the formation energies of CoSb, Co₂P, Zr₂Co, HfCo₂, FeGe, FeSi and Cr₃Si lay about 0.1 to 0.2 eV per atom above measured ones, but those of Pt's alloys with Cr or Fe (CrPt₃, FePt, FePt₃ and Fe₃Pt) lay about as far below.", "r²SCAN can give a metal moments that are too large, or that the real one lacks, and can choose the wrong order."], "caution": "Some of these results are doubtful; see the notes after them.", "values": {"formation_energy_eV_per_atom": -0.573, "energy_above_hull_meV_per_atom": 11, "cohesive_energy_eV_per_atom": 5.33, "band_gap_eV": 0.0, "states_at_fermi_level_per_eV_per_atom": 0.45, "unenhanced_sommerfeld_coefficient_mJ_per_K2_per_mol_of_atoms": 1.06, "density_g_per_cm3": 8.88, "volume_Å3_per_atom": 13.37, "magnetic_order": "antiferromagnetic", "kind_of_order_is_decided_in_this_method": true, "net_moment_μB_per_formula_unit": 0.0, "dimensions_of_bonding": 3, "is_polar": false, "nearest_neighbours_Å": {"Rh–Si": 2.41, "Rh–Cr": 2.65}, "neighbours": {"Rh": "3 Si (1 at 2.41 and 2 at 2.42 Å), 4 Cr (2 at 2.65 and 2 at 2.75 Å) and 6 Rh at 2.84 to 2.96 Å", "Cr": "8 Rh (4 at 2.65 and 4 at 2.75 Å), 3 Si (2 at 2.69 and 1 at 3.01 Å) and 2 Cr at 2.85 Å", "Si": "6 Rh (2 at 2.41 and 4 at 2.42 Å), 3 Cr (2 at 2.69 and 1 at 3.01 Å) and 2 Si at 2.85 Å"}, "lowest_mixture_of_other_formulas": [{"formula": "Rh3Si2", "space_group": "P-3m1", "share_of_atoms": 0.625, "formation_energy_eV_per_atom": -0.858, "structure_is_from": "the Materials Project"}, {"formula": "CrRh", "space_group": "P4/mmm", "share_of_atoms": 0.25, "formation_energy_eV_per_atom": -0.15, "structure_is_by_analogy": true}, {"formula": "Cr", "share_of_atoms": 0.125}], "energy_above_that_mixture_meV_per_atom": 1}, "structure": {"cell": {"a": 2.853, "b": 10.57, "c": 7.092}, "sites": [["Rh", "8f", 0, 0.1311, 0.0446], ["Cr", "4c", 0, 0.4706, 0.25], ["Si", "4c", 0, 0.7552, 0.25]], "relaxed_in": "r²SCAN", "before_relaxation": {"source": "a calculated one from the Alexandria database", "space_group": "Cmcm", "cell": {"a": 2.87, "b": 10.607, "c": 7.129}, "sites": [["Rh", "8f", 0, 0.13, 0.0468], ["Cr", "4c", 0, 0.4712, 0.25], ["Si", "4c", 0, 0.7583, 0.25]]}}, "notes_on_the_results": {"notes": ["The formation energy is relative to fcc Rh, antiferromagnetic bcc Cr and diamond Si.", "The crystal lies 11 meV per atom above another structure of this formula, one built by analogy with a form of Rh₂CrSn, in space group I4/mmm. That structure has a formation energy of −0.584 eV per atom and 13.0 Å³ per atom, and is listed with 4 atoms in its primitive cell. On its own mesh of k-points, that structure's gap is zero in r²SCAN.", "In its magnetic order, a distortion strains the crystal by up to 0.3% and shifts atoms by up to 0.01 Å, which is averaged out in the structure that is given."]}, "run_times": {"relaxation_and_ground_state": ["The learned potential PET-OMat, first guess at the structure, which DFT may not use (8 atoms): 9 s on 4 vCPUs (Intel Xeon).", "r²SCAN single point, 7 runs (8 atoms): from 12 s (96 k-points, spin-polarised) to 32 s (432 k-points, spin-polarised, light settings) on 4 vCPUs (Intel Xeon), summing to 2.8 min.", "r²SCAN single point, 12 runs (spin-polarised): from 8 s (16 atoms, 216 k-points, light settings) to 57 s (32 atoms, 120 k-points, light settings) on 16 vCPUs, summing to 4.2 min.", "r²SCAN relaxation, 3 runs (spin-polarised): from 17 s (16 atoms, 192 k-points, 6 steps) to 26 s (16 atoms, 192 k-points, 7 steps) on 16 vCPUs, summing to 64 s.", "r²SCAN single point with band energies (16 atoms, 420 k-points, bands at 320 k-points, spin-polarised): 67 s on 16 vCPUs (Intel Xeon).", "Together these used 1.9 vCPU-hours."]}}